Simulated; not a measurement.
{"formula": "Li2O", "space_group": "P4_2/mnm", "property": "relaxed structure and formation energy", "method": {"name": "r²SCAN", "program": "dft", "known_error": "On oxides and halides in our tests, it missed measured formation enthalpies by 0.07 eV per atom and volumes by 1% on average. Its competing phases and elements may have used any of our builds. Put on one zero, their energies agreed within 0.13 meV per atom in nine of ten, but about one magnetic run in fifty ended in another state."}, "notes": ["A learned potential took the relaxation's first steps, and DFT finished it. No distortion of lower symmetry was looked for, except any that an order of spins or orbitals brings, so the crystal may be unstable against one.", "The hull is built from a list of measured and predicted phases of these elements, in the same method. Most of those were relaxed by a learned potential and then loosely by DFT, which in a few left the potential's cell as it was.", "The formation energy is relative to bcc Li and O₂ molecules.", "The gap in r²SCAN is typically 20 to 30% too narrow, by our tests."], "structure": {"cell": {"a": 4.278, "c": 3.06}, "sites": [["Li", "4f", 0.3122, 0.3122, 0], ["O", "2a", 0, 0, 0]], "relaxed_in": "r²SCAN", "before_relaxation": {"source": "a calculated one from the Open Quantum Materials Database", "space_group": "P4_2/mnm", "cell": {"a": 4.309, "c": 3.067}, "sites": [["Li", "4f", 0.3112, 0.3112, 0], ["O", "2a", 0, 0, 0]]}}, "values": {"formation_energy_eV_per_atom": -1.909, "energy_above_hull_meV_per_atom": 73, "cohesive_energy_eV_per_atom": 3.91, "band_gap_eV": 4.24, "gap_is_direct": true, "least_direct_gap_eV": 4.24, "density_g_per_cm3": 1.77, "volume_Å3_per_atom": 9.33, "magnetic_order": "none", "dimensions_of_bonding": 3, "is_polar": false, "nearest_neighbours_Å": {"Li–O": 1.89}, "neighbours": {"Li": "3 O (1 at 1.89 and 2 at 1.91 Å) [LiO₃ trigonal plane]", "O": "6 Li (2 at 1.89 and 4 at 1.91 Å) [OLi₆ octahedron, angles 73 to 107°]"}, "shortest_distances_of_other_pairs_Å": {"Li–Li": 2.27}, "lowest_mixture_of_other_formulas": [{"formula": "Li9O2", "space_group": "P2_1/m", "share_of_atoms": 0.524, "formation_energy_eV_per_atom": -0.995, "structure_is_by_analogy": true}, {"formula": "Li2O2", "space_group": "P6_3/mmc", "share_of_atoms": 0.476, "formation_energy_eV_per_atom": -1.528, "structure_is_from": "the Materials Project"}], "energy_above_that_mixture_meV_per_atom": -661}, "measured": ["Measured on Li2O (Fm-3m): band gap 8.0 eV (single crystal).", "Measured on Li2O (Fm-3m): band gap 8.0 eV.", "Measured on Li2O (Fm-3m): cohesive energy 279 kcal/mol, or 4.03 eV per atom (298 K).", "Measured on Li2O (Fm-3m): cohesive energy 1168 kJ/mol, or 4.035 eV per atom (atomization energy of the solid, per formula unit).", "Measured on Li2O (Fm-3m): density 2.02 g/cm³.", "Measured on Li2O (Fm-3m): density 2013 kg/m³ (298 K).", "Measured on Li2O (Fm-3m): density 2.01 g/cm³ (288 to 293 K).", "Measured on Li2O (Fm-3m): formation enthalpy -598 kJ/mol (298 K, Kubaschewski thermochemical tables).", "Measured on Li2O (fluorite type, Fm-3m): formation enthalpy -142.4 kcal/mol (298 K).", "Measured on Li2O (anti-CaF2 type, Fm-3m): formation enthalpy -2.07 eV/atom.", "Measured on Li2O (Fm-3m): optical gap 6.6 eV (optical absorption).", "Measured on Li2O (Fm-3m): volume 8.19 Å³/atom (diffraction).", "Measured on Li2O (Fm-3m): volume 8.23 Å³/atom (diffraction)."], "notes_on_the_results": {"notes": ["Through its 3 O, Li shares an edge with 1 Li, and corners with 13 Li (Li–O–Li 90 to 180°).", "The crystal lies 73 meV per atom above another structure of this formula, a measured one (COD 4121514) in space group Fm-3m. That structure has a formation energy of −1.982 eV per atom and 8.0 Å³ per atom, and is listed with 3 atoms in its primitive cell. On its own mesh of k-points, that structure's gap is 5.8 eV in r²SCAN.", "No moments survive from a start with parallel spins.", "The band gap is direct, at Γ."]}, "run_times": {"relaxation_and_ground_state": ["The learned potential PET-MAD, first guess at the structure, which DFT may not use (6 atoms): 10 s on 4 vCPUs (AMD EPYC).", "r²SCAN single point, 2 runs (6 atoms): 4 s (648 k-points) and 6 s (160 k-points, spin-polarised) on 4 vCPUs (AMD EPYC).", "r²SCAN relaxation (6 atoms, 160 k-points, 6 steps): 6 s on 4 vCPUs (AMD EPYC).", "r²SCAN single point with band energies, 2 runs (6 atoms, 160 k-points): 5 s (bands at 118 k-points) and 5 s (bands at 3 k-points) on 4 vCPUs (AMD EPYC).", "Together these used 2.4 vCPU-minutes."]}}